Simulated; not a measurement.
{"formula": "C4H8ClCuOS", "space_group": "P2_1/c", "property": "orbital make-up of the electronic states", "method": {"name": "r²SCAN+rVV10, with Löwdin's projections of the states", "program": "our DFT code", "known_error": "In our tests on 61 crystals, our DFT code and VASP agreed within 0.05 eV on a centre and 1 point on a share nine times in ten, but another choice of orbitals often changes a share by 10 to 60% of itself, and typically moves a centre by 0.1 eV, or by 0.3 for an early metal's d and 0.7 for a metal's p."}, "notes": ["Our DFT code projects the states on free atoms' orbitals, made orthogonal by Löwdin's method, and our own script averages over energy, so counts and shares are approximate.", "A shell's centre is the mean energy of the middle 80% of its filled states, over all its element's atoms, and its marks are the means around their 10% and 90% points. Its count includes its share of the bonds, so a formally empty shell has one too.", "What a shell has below the lowest energy that is counted, as in the 2s bands of N, O and F, is left out, so its count can be short.", "Energies are from the valence-band top, and states are counted down to −12 eV. A shell may have gaps between its marks, so its centre is a mean and needn't be a level. Weight in a distant band can pull a mark far out, and the centre too.", "The shares of the highest filled and the lowest empty state are means over any states that are degenerate with them. Those within 0.3 eV can differ, since a flatter band nearby can outweigh that state.", "The rest of the states lies in shells that aren't named, such as most elements' outer s, or in no orbital, as between the atoms. At the lowest empty state it is so large that the named shells are a poor description. Most metals' empty p shells aren't projected on, so their neighbours' counts and shares take in part of that weight.", "The remaining notes are on the crystal's structure and ground state.", "r²SCAN binds monovalent Cu in halides too weakly against divalent Cu and the metal, by 0.3 to 0.5 eV for each Cu atom in our tests against measurement. So it makes the real CuCl, CuBr and CuI unstable, and halides with less Cu too stable.", "r²SCAN+rVV10 puts Cu's and Ag's filled d levels too high, so such a compound's gap is typically 0.6 to 1.1 eV too narrow, and can close."], "values": {"filled_shells": {"Cu 3d": {"electrons_per_atom": 9.8, "centre_eV": -1.12, "lower_mark_eV": -3.3, "upper_mark_eV": -0.2}, "H 1s": {"electrons_per_atom": 0.6, "centre_eV": -6.02, "lower_mark_eV": -9.5, "upper_mark_eV": -3.1}, "C 2p": {"electrons_per_atom": 2.8, "centre_eV": -6.24, "lower_mark_eV": -8.6, "upper_mark_eV": -3.4}, "O 2p": {"electrons_per_atom": 4.2, "centre_eV": -4.37, "lower_mark_eV": -8.1, "upper_mark_eV": -1.9}, "S 3p": {"electrons_per_atom": 3.9, "centre_eV": -4.83, "lower_mark_eV": -7.3, "upper_mark_eV": -1.4}, "Cl 3p": {"electrons_per_atom": 5.7, "centre_eV": -3.11, "lower_mark_eV": -4.4, "upper_mark_eV": -0.7}}, "shares_within_0.3_eV_of_the_valence_band_top_percent": {"Cu 3d": 65, "Cl 3p": 15, "S 3p": 13, "C 2p": 2, "H 1s": 1, "the rest": 4}, "shares_within_0.3_eV_of_the_conduction_band_bottom_percent": {"S 3p": 31, "C 2p": 19, "H 1s": 6, "Cu 3d": 4, "Cl 3p": 1, "the rest": 38}, "shares_of_the_highest_filled_state_percent": {"Cu 3d": 60, "S 3p": 19, "Cl 3p": 14, "C 2p": 3, "H 1s": 1, "the rest": 3}, "shares_of_the_lowest_empty_state_percent": {"S 3p": 29, "C 2p": 17, "H 1s": 5, "Cu 3d": 4, "the rest": 43}}, "structure": {"cell": {"a": 9.166, "b": 6.382, "c": 11.144, "beta": 103.36}, "sites": [["Cu", "4e", 0.0114, 0.0627, 0.142], ["H", "4e", 0.1032, 0.0545, 0.4354], ["H", "4e", 0.2366, 0.2567, 0.489], ["H", "4e", 0.2645, -0.0057, 0.6748], ["H", "4e", 0.2717, 0.5973, 0.8107], ["H", "4e", 0.3289, 0.5161, 0.3382], ["H", "4e", 0.361, 0.1361, 0.1766], ["H", "4e", 0.363, 0.5881, 0.9704], ["H", "4e", 0.5068, 0.1861, 0.7445], ["C", "4e", 0.1943, 0.1463, 0.4141], ["C", "4e", 0.2895, 0.0876, 0.7592], ["C", "4e", 0.3174, 0.0068, 0.3892], ["C", "4e", 0.4028, 0.2414, 0.2551], ["O", "4e", 0.4401, 0.1242, 0.3662], ["S", "4e", 0.112, 0.1966, 0.7788], ["Cl", "4e", 0.159, 0.6523, 0.5425]], "relaxed_in": "r²SCAN+rVV10", "starting_structure": "a measured one from the Crystallography Open Database"}, "ground_state": {"method": "r²SCAN+rVV10", "program": "our DFT code", "energy_above_hull_meV_per_atom": 141, "magnetic_order": "none"}, "notes_on_the_results": {"notes": ["The remaining notes are on the crystal's structure and ground state.", "Its volume ends 7% smaller than in the measured structure from which it began. The calculation leaves out thermal and zero-point expansion."]}, "run_times": {"this_property": ["Our DFT code, r²SCAN+rVV10 single point with density of states (64 atoms, 36 k-points, 315-point k-mesh for the density of states): 94 s on 16 vCPUs (AMD EPYC)."]}}